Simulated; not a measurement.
{"material": "Fm-3m ZrO₂(110), distorted by relaxation, on Fm-3m Ag(110)", "what": "A dielectric film's permittivity, and the inverse capacitance of its ideal interface, calculated in r²SCAN+rVV10", "check_against_measurements": "The interface capacitance from this method failed its check against measurements, so it is only an ideal, abrupt interface's and shouldn't be taken for a real device's. On six measured capacitors it did worse than guessing, being about 60 m²/F too low for two of amorphous Al₂O₃, for which sapphire stood in, and from 7 too low to 9 too high for the others. The permittivities were far better than guessing, but also missed the bars that were set beforehand: the static one through a few crystals with soft modes, and the electronic one narrowly.", "cell": {"method": "Both lattices are from r²SCAN+rVV10 in VASP, and the electrode is strained to fit the film. This is the pair's smallest fit, whose faces needn't be those that would grow. The learned potential PET-MAD, with D3's dispersion, relaxed 32 placings and chose the endings and how the two lie. r²SCAN+rVV10 in our DFT code then relaxed the stack to 0.01 eV/Å, within any symmetry that it nearly had, and with the electrode's last 3 Å held where that potential left it. The DFT runs have no spin. It wasn't searched for unstable modes, and nothing tests whether the two would react.", "film": {"bulk_lattice_lengths_A": [5.081, 5.081, 5.081], "atoms": 72, "thickness_between_outer_atoms_A": 21.0, "plane_at_the_interface_before_relaxing": "2 Zr and 4 O"}, "electrode": {"bulk_lattice_lengths_A": [4.083, 4.083, 4.083], "atoms": 21, "thickness_between_outer_atoms_A": 8.5, "plane_at_the_interface_before_relaxing": "3 Ag", "strain_in_the_plane": "+1.6% and +1.6%"}, "shortest_distance_across": "2.27 Å, from the electrode's Ag to the film's O"}, "warnings": ["Some of these results are doubtful; see the notes after them."], "definitions": "The permittivity is along the film's normal. For a film of thickness t, 1/C per area is t/(ε ε₀) plus this one interface's inverse capacitance, and a capacitor's other interface adds its own. t counts from where the film would begin if all its atoms had the density of its middle, and each Å by which that plane is moved into the film adds 11.29/ε m²/F. A negative value only means that the film acts thinner than t. The added oxide thickness is the same quantity in Å of SiO₂. The electrode's imperfect screening is included. A small part of that, the Fermi level's rise within its bands, was worked out from its levels outside the program. Here t counts from 1.40 Å above the electrode's highest atom. Our DFT code's own output counts t from the input's dielectric_boundary, midway between the two sides, and lacks that small part, so it prints another value.", "with_relaxed_ions": {"method": "r²SCAN+rVV10, on 5×4 k-points with 0.15 eV of Gaussian smearing. A charged sheet over the film draws in 3×10¹² electrons per cm², and the values come from a straight line through the potential's change in the film. The ions relax in its field, at 0 K, with the film free along its normal and in shear but clamped in its plane. Constant forces cancel those that the first relaxation left.", "program": "Our DFT code (PAW, 500 eV)", "known_error": "The permittivity was a median of 4% from measurements at room temperature, on 39 crystals, but four of the five measured above 30 came out 18 to 110% too high. The inverse capacitance failed its check, and in trials on about 40 stacks a thicker film, a tighter relaxation or an electrode's finer k-mesh moved it by up to 0.8 m²/F, but for one that then fell into another structure.", "warnings": ["Some of these results are doubtful; see the notes after them."], "why_null": "The film is too thin or uneven for one permittivity, which varies by 4% in its middle.", "errors_from_the_lines_bend_and_any_leak_alone": {"permittivity": 2.0, "inverse_capacitance_m2_per_F": 0.1}, "static_permittivity": null, "inverse_interface_capacitance_m2_per_F": 0.5, "added_oxide_thickness_A": 0.2, "notes_on_the_results": {"warnings": ["The gate stack's results may be inaccurate because the permittivity varies by 4.5% near the middle of the film. Use a thicker film of one material.", "So high a permittivity rests on a soft mode, and is very sensitive to the lattice and the temperature."]}}, "with_frozen_ions": {"method": "r²SCAN+rVV10, on 5×4 k-points with 0.15 eV of Gaussian smearing. A charged sheet over the film draws in 3×10¹² electrons per cm², and the values come from a straight line through the potential's change in the film. The ions are frozen.", "program": "Our DFT code (PAW, 500 eV)", "known_error": "The permittivity was 5% too high on average, against 36 measured crystals. This inverse capacitance wasn't compared with measurements. A k-mesh twice as fine moved it by up to 0.3 m²/F on ten electrodes. VASP repeated it within 0.5 on five of the six stacks that had a value in both codes.", "errors_from_the_lines_bend_and_any_leak_alone": {"permittivity": 0.002, "inverse_capacitance_m2_per_F": 0.01}, "electronic_permittivity": 5.02, "inverse_interface_capacitance_m2_per_F": 1.6, "added_oxide_thickness_A": 0.5}, "bulk_crystal": {"method": "The dielectric response of the film's bulk crystal in r²SCAN+rVV10, along the film's normal, at 0 K and in a fixed cell", "program": "our DFT code", "known_error": "Against measurements, the electronic value was 5% too high on average (41 crystals). The static one was a median of 5% off (43), but up to 60% too high where a mode is soft, and over three times too high in rutile.", "pressure_at_this_lattice_GPa": -0.4, "static_permittivity": 37.8, "electronic_permittivity": 5.33}, "structure": {"about": "As relaxed above. The first 72 atoms are the film's.", "cell_in_the_plane_A": [[0.0, 5.081], [-7.185, 0.0]], "symbols": "Zr O O Zr O O Zr O O Zr O O Zr O O Zr O O Zr O O Zr O O Zr O O Zr O O Zr O O Zr O O Zr O O Zr O O Zr O O Zr O O Zr O O Zr O O Zr O O Zr O O Zr O O Zr O O Zr O O Zr O O Ag Ag Ag Ag Ag Ag Ag Ag Ag Ag Ag Ag Ag Ag Ag Ag Ag Ag Ag Ag Ag", "positions_A": "-1.88 2.47 36.79; -3.48 3.32 37.54; -3.62 1.05 36.71; -3.55 5.21 34.96; -1.54 1.20 35.15; -2.04 3.73 35.14; -1.75 2.71 33.25; -3.74 4.02 33.09; -3.46 1.52 33.46; -3.62 0.13 31.40; -2.02 1.42 31.30; -1.63 3.96 31.61; -1.85 2.64 29.61; -3.50 3.92 29.80; -3.82 1.38 29.42; -3.70 0.13 27.77; -1.71 1.39 27.96; -2.08 3.92 27.61; -1.94 2.68 25.95; -3.92 3.94 25.78; -3.55 1.39 26.12; -3.77 0.11 24.11; -2.14 1.39 23.93; -1.81 3.95 24.32; -2.02 2.61 22.24; -3.61 3.94 22.43; -4.04 1.37 22.13; -3.80 0.08 20.47; -1.94 1.17 20.80; -2.17 3.78 20.23; -2.12 2.86 18.31; -4.05 4.02 18.53; -3.65 1.44 18.80; -3.89 5.40 16.97; -2.63 1.86 16.49; -1.99 4.41 16.96; -5.27 2.38 36.77; -7.25 3.54 36.89; 0.35 1.11 37.17; -7.10 5.00 35.51; -5.54 1.29 34.93; -5.12 3.80 35.30; -5.43 2.70 33.27; -7.06 4.07 33.55; -7.27 1.62 32.93; -0.02 0.17 31.49; -5.20 1.41 31.59; -5.62 3.91 31.32; -5.46 2.67 29.63; -0.22 3.91 29.42; 0.11 1.37 29.80; -0.10 0.10 27.79; -5.67 1.39 27.61; -5.30 3.92 27.97; -5.53 2.64 25.97; 0.04 3.94 26.12; -0.33 1.39 25.77; -0.18 0.13 24.13; -5.40 1.39 24.32; -5.73 3.94 23.93; -5.61 2.67 22.32; -0.40 3.90 22.14; 0.00 1.35 22.43; -7.45 0.07 20.51; -5.79 1.29 20.20; -5.49 3.86 20.64; -5.66 2.67 18.67; -7.25 4.05 18.68; -0.54 1.53 18.48; -0.08 5.29 16.96; -5.60 1.54 17.01; -5.67 4.16 16.57; -1.18 0.90 6.00; -1.18 3.45 7.28; -1.18 0.91 8.78; -1.19 3.45 10.17; -1.18 0.93 11.56; -1.17 3.47 13.04; -1.16 0.92 14.31; -3.57 2.60 6.00; -3.57 0.06 7.28; -3.57 2.60 8.78; -3.57 0.06 10.19; -3.58 2.59 11.66; -3.57 0.05 13.09; -3.52 2.62 14.47; -5.97 4.29 6.00; -5.97 1.75 7.28; -5.97 4.29 8.78; -5.95 1.75 10.17; -5.97 4.27 11.58; -5.94 1.71 13.08; -5.97 4.23 14.32"}, "notes_on_the_results": {"warnings": ["In the film's middle, bonds have changed by 0.12 Å rms and the spacing by +1.9%. So it is no longer quite the named crystal."]}, "run_times": ["structure search with the learned potential PET-MAD and D3 (93 atoms): 225 s on 16 vCPUs (AMD EPYC).", "r²SCAN+rVV10 relaxation of the stack in our DFT code (93 atoms): 645 s on 16 vCPUs (AMD EPYC).", "r²SCAN+rVV10 gating of the stack with frozen ions in our DFT code (93 atoms): 499 s on 16 vCPUs (AMD EPYC).", "r²SCAN+rVV10 gating of the stack with relaxed ions in our DFT code (93 atoms): 2,227 s on 32 vCPUs (AMD EPYC).", "r²SCAN+rVV10 dielectric response of the bulk crystal in our DFT code (3 atoms): 14 s on 16 vCPUs (AMD EPYC)."]}